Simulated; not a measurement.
{"property": "segregation of a dopant, solute or vacancy to a planar fault", "host": "Ru", "host_structure": "hcp", "fault": "I1 stacking fault on (0 0 0 1)", "guest": "Pd on a site of Ru", "series": ["Guests on sites of Ru at the I1 stacking fault on (0 0 0 1) in hcp Ru"], "definition": "A segregation energy is that of the cell with the guest at a site, less that with it at the reference, 10.7 Å from the fault's middle. A negative one means that the fault binds the guest.", "method": "r²SCAN, with plane waves and PAW, in a fixed periodic cell of 132 sites, in which the faults lie 23 Å apart and the guest 9.4 Å from its images. The learned potential PET-MAD, which knows no charge, relaxed 15 starts, with the guest or its neighbours pushed off each site. r²SCAN relaxed every atom, from each ideal site, keeping each start's symmetry. The plane waves faded out smoothly about a cutoff of 450 eV, with Gaussian smearing of 0.2 eV, and energies are taken to zero width. It was relaxed on 4×4×1 k-points, and its energy is on 7×7×2. The DFT code's search for lower electronic states ran on each final structure, on the coarser mesh, and included magnetic ones. PBEsol and RPBE repeated the main sites as single points on r²SCAN's structures, at 360 and 360 eV. The structures were scaled by 0.996 for PBEsol and 1.011 for RPBE, which brings the pure host to that functional's own volume. There is no spin–orbit coupling, and no vibration or temperature. Neighbours are listed out to 3.22 Å, or to 1.22 times the nearest one's distance if that is more.", "known_errors": "No segregation energy has been checked directly. The changes that they imply in an intrinsic fault's energy missed their check against four measured alloys of Cu and Ag, with 5 to 10% of solute: all fell, as measured, but the median error was 75% (8 mJ/m²), and the three of Cu fell too far. Wider or longer cells, or denser k-meshes, moved the energies of ten substitutional solutes in nonmagnetic elemental metals by 0.005 eV (5%) on average, and at most by 0.02. Larger cells weren't tried in compounds. A search with three times the starts and no symmetry changed one of 13 cases drawn at random, none of them an interstitial, by over 0.01 eV. That was Ni in TiN, by 0.06, which can leave its site in several directions. A metal's expansion is an estimate, corrected by the finer mesh's stress and a guessed stiffness, and can differ by 0.05 Å from its relaxed structure's.", "doubts": ["Some of these results are doubtful; see the notes after them."], "segregation_energy_on_the_site_nearest_the_fault's_middle_eV": {"r2SCAN": -0.293, "PBEsol": -0.269, "RPBE": -0.272}, "agreement": "The methods agree on the sign. They span 0.024, or 9% of their mean size.", "sites": [{"height_ang": 0.0, "segregation_energy_eV": {"r2SCAN": -0.293, "PBEsol": -0.269, "RPBE": -0.272}, "r2SCAN": {"without_the_guest": {"stacking": "cubic", "neighbours_ang": "6 Ru at 2.673, 6 Ru at 2.704", "bader_charge_e": -0.01}, "neighbours_ang": "4 Ru at 2.691, 2 Ru at 2.696, 6 Ru at 2.750", "move_off_the_site_ang": 0.0, "bader_charge_e": -0.28, "segregation_on_the_coarser_mesh_eV": -0.294}}, {"height_ang": -2.17, "segregation_energy_eV": {"r2SCAN": -0.15, "PBEsol": -0.137, "RPBE": -0.139}, "r2SCAN": {"without_the_guest": {"stacking": "hexagonal", "neighbours_ang": "3 Ru at 2.622, 3 Ru at 2.673, 6 Ru at 2.704", "bader_charge_e": 0.0}, "neighbours_ang": "3 Ru at 2.676, 3 Ru at 2.712, 6 Ru at 2.722", "move_off_the_site_ang": 0.03, "bader_charge_e": -0.28, "segregation_on_the_coarser_mesh_eV": -0.143}}, {"height_ang": -4.28, "segregation_energy_eV": {"r2SCAN": 0.069}, "r2SCAN": {"without_the_guest": {"stacking": "hexagonal", "neighbours_ang": "3 Ru at 2.622, 3 Ru at 2.643, 6 Ru at 2.704", "bader_charge_e": 0.01}, "neighbours_ang": "3 Ru at 2.659, 3 Ru at 2.668, 6 Ru at 2.723", "move_off_the_site_ang": 0.02, "bader_charge_e": -0.28, "segregation_on_the_coarser_mesh_eV": 0.056}}, {"height_ang": -8.55, "segregation_energy_eV": {"r2SCAN": -0.062}, "r2SCAN": {"without_the_guest": {"stacking": "hexagonal", "neighbours_ang": "3 Ru at 2.641, 3 Ru at 2.649, 6 Ru at 2.704", "bader_charge_e": 0.0}, "neighbours_ang": "1 Ru at 2.671, 5 Ru at 2.678, 6 Ru at 2.724", "move_off_the_site_ang": 0.01, "bader_charge_e": -0.28, "segregation_on_the_coarser_mesh_eV": -0.065}}, {"height_ang": -10.68, "role": "the reference", "stands_at_eV": 0.0, "r2SCAN": {"without_the_guest": {"stacking": "hexagonal", "neighbours_ang": "6 Ru at 2.640, 6 Ru at 2.704", "bader_charge_e": 0.0}, "neighbours_ang": "3 Ru at 2.669, 3 Ru at 2.674, 6 Ru at 2.724", "move_off_the_site_ang": 0.0, "bader_charge_e": -0.28}}], "change_in_the_fault's_energy_for_each_percent_of_those_sites_mJ_per_m2": {"about": "It's an estimate for dilute guests spread at random, with no segregation. One part sums the energies on the 5 atomic planes of Ru nearest the fault, and is uncertain by about 7.8, from the reference alone. The other is from the fault's own stress, as each per cent changes the lattice by +0.029%, taken as alike along all axes.", "r2SCAN": -11.1, "its_parts": {"from_the_sites": -11.5, "from_the_lattice": 0.4}}, "relaxation_volume_at_the_reference_from_the_cell's_pressure_r2SCAN_ang3": 1.2, "clean_fault_r2SCAN": {"energy_mJ_per_m2": 353, "expansion_along_the_normal_ang": 0.04, "volume_for_each_site_ang3": 13.52}, "perfect_crystal_r2SCAN": {"space_group": "P6_3/mmc (194)", "unstrained_cell_to_which_the_indices_refer": {"a_ang": 2.704, "b_ang": 2.704, "c_ang": 4.263, "alpha": 90.0, "beta": 90.0, "gamma": 120.0}, "bulk_modulus_at_fixed_shape_and_sites_GPa": 338}, "structures_r2SCAN": {"about": "The atoms are those nearest the guest, in Å from it, with z along the fault's normal.", "cell_ang": [[8.113, -4.684, 0.0], [0.0, 9.368, 0.0], [-1.352, 0.781, 23.483]], "at_a_height_of_0.0_ang": ["Pd 0.000 0.000 0.000", "Ru 0.005 1.562 -2.191", "Ru 1.351 0.785 2.191", "Ru -1.351 -0.785 -2.191", "Ru -0.005 -1.562 2.191", "Ru -1.360 0.785 2.191", "Ru 1.360 -0.785 -2.191", "Ru 2.749 0.000 0.001", "Ru 1.374 -2.381 0.001", "Ru -2.749 0.000 -0.001", "Ru -1.374 2.381 -0.001", "Ru 1.376 2.383 0.000", "Ru -1.376 -2.383 0.000", "Ru 2.695 -1.556 2.167", "Ru -2.695 1.556 -2.167", "Ru -0.004 3.120 2.167", "Ru 2.704 1.557 -2.167", "Ru -2.704 -1.557 2.167", "Ru 0.004 -3.120 -2.167", "Ru 0.007 -0.004 -4.284", "Ru -0.007 0.004 4.284", "Ru 1.348 -3.902 2.176", "Ru -1.348 3.902 -2.176", "Ru 2.710 -3.127 -2.174", "Ru 4.063 -0.784 -2.174", "Ru -4.063 0.784 2.174", "Ru -2.710 3.127 2.174", "Ru -4.056 -2.342 0.000", "Ru 0.000 4.684 0.000", "Ru -4.056 2.342 0.000"], "at_the_reference": ["Pd 0.000 0.000 0.000", "Ru -1.355 0.783 2.161", "Ru 1.356 0.788 -2.160", "Ru -0.005 -1.568 -2.160", "Ru 1.366 0.782 2.162", "Ru 0.005 -1.574 2.162", "Ru -1.365 0.788 -2.161", "Ru 2.723 0.005 0.001", "Ru 1.358 -2.361 0.001", "Ru 1.365 2.357 0.000", "Ru -1.359 -2.361 0.000", "Ru -2.724 0.004 -0.001", "Ru -1.365 2.357 -0.001", "Ru 2.696 -1.557 -2.124", "Ru -2.696 -1.563 2.126", "Ru 0.005 3.116 2.126", "Ru -2.705 -1.557 -2.125", "Ru -0.004 3.122 -2.125", "Ru 2.707 -1.563 2.126", "Ru -0.009 0.005 -4.260", "Ru 0.004 -0.002 4.272", "Ru -4.054 0.779 2.133", "Ru -2.702 3.122 2.133", "Ru 4.056 0.784 -2.132", "Ru 1.349 -3.904 -2.132", "Ru 1.358 -3.910 2.134", "Ru -2.712 3.128 -2.132", "Ru 4.056 2.342 0.000", "Ru 0.000 -4.684 0.000", "Ru -4.056 2.342 0.001"]}, "notes_on_the_results": {"doubts": ["The two farthest sites differ by 0.062 eV, or 21% of the largest energy near the fault, so the reference is that uncertain."]}, "run_times": ["r²SCAN relaxation of the perfect crystal, in the DFT code (2 atoms): 19 s on 8 vCPUs (AMD EPYC).", "r²SCAN relaxation of a fault, with single points of it and of the perfect crystal, in the DFT code (11 atoms): 214 s on 16 vCPUs (AMD EPYC).", "a search of a guest's sites and forms on the learned potential PET-MAD (132 atoms): 67 s on 16 vCPUs (AMD EPYC).", "r²SCAN runs of the wide cell without a guest, in the DFT code, 2 runs (132 atoms): 156 to 324 s each on 16 vCPUs (AMD EPYC).", "r²SCAN relaxation and single point of a guest at one site, in the DFT code, 5 runs (132 atoms): 1,945 to 2,982 s each on 16 vCPUs (AMD EPYC, Intel Xeon).", "PBEsol search for the perfect crystal's volume, in the DFT code (2 atoms): 7 s on 8 vCPUs (AMD EPYC).", "PBEsol single points on r²SCAN's structures, in the DFT code, 3 runs (132 atoms): 610 to 1,231 s each on 16 vCPUs (AMD EPYC).", "RPBE search for the perfect crystal's volume, in the DFT code (2 atoms): 9 s on 8 vCPUs (AMD EPYC).", "RPBE single points on r²SCAN's structures, in the DFT code, 3 runs (132 atoms): 645 to 1,151 s each on 16 vCPUs (AMD EPYC)."]}